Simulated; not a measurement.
{"formula": "Li2B12H12", "space_group": "P2_1/c", "property": "relaxed structure and formation energy", "method": {"name": "r²SCAN", "program": "dft", "known_error": "On compounds other than oxides and halides in our tests, it missed measured formation enthalpies by 0.06 eV per atom and volumes by 1.6% on average. Its competing phases and elements may have used any of our builds. Put on one zero, their energies agreed within 0.13 meV per atom in nine of ten, but about one magnetic run in fifty ended in another state."}, "notes": ["The hull is built from a list of measured and predicted phases of these elements, in the same method. Most of those were relaxed by a learned potential and then loosely by DFT, which in a few left the potential's cell as it was.", "The formation energy leaves out zero-point energy, which matters with so much hydrogen.", "A label such as B1 counts that element's sites, in the structure's order.", "The formation energy is relative to bcc Li, α-rhombohedral B and H₂ molecules.", "The gap in r²SCAN is typically 20 to 30% too narrow, by our tests."], "caution": "Some of these results are doubtful; see the notes after them.", "structure": {"cell": {"a": 6.724, "b": 9.36, "c": 9.802, "beta": 131.44}, "sites": [["Li", "4e", 0.1258, 0.1722, 0.2195], ["B", "4e", 0.2581, 0.5962, 0.316], ["B", "4e", 0.1857, 0.0433, 0.9003], ["B", "4e", 0.3188, 0.0836, 0.7973], ["B", "4e", 0.3381, 0.6162, 0.5276], ["B", "4e", 0.5526, 0.5514, 0.3603], ["B", "4e", 0.4371, 0.1752, -0.0023], ["H", "4e", 0.0839, 0.6637, 0.1855], ["H", "4e", -0.0392, 0.0712, 0.8266], ["H", "4e", 0.1891, 0.1409, 0.6517], ["H", "4e", 0.2223, 0.6995, 0.546], ["H", "4e", 0.5785, 0.5855, 0.2552], ["H", "4e", 0.3971, 0.1999, 0.4981]], "relaxed_in": "r²SCAN", "before_relaxation": {"source": "a calculated one from the Materials Project", "space_group": "P2_1/c", "cell": {"a": 6.803, "b": 9.623, "c": 9.865, "beta": 131.34}, "sites": [["Li", "4e", 0.1417, 0.1252, 0.1742], ["B", "4e", 0.216, 0.5678, 0.3122], ["B", "4e", 0.2252, 0.0615, 0.9454], ["B", "4e", 0.3134, 0.1058, 0.8174], ["B", "4e", 0.3419, 0.6093, 0.5321], ["B", "4e", 0.4868, 0.5384, 0.3263], ["B", "4e", 0.4978, 0.1724, 0.0413], ["H", "4e", 0.0094, 0.6136, 0.1796], ["H", "4e", 0.0238, 0.1035, 0.9024], ["H", "4e", 0.1763, 0.1744, 0.6822], ["H", "4e", 0.2286, 0.6875, 0.555], ["H", "4e", 0.4761, 0.5633, 0.2015], ["H", "4e", 0.4964, 0.2065, 0.5696]]}}, "values": {"formation_energy_eV_per_atom": -0.35, "energy_above_hull_meV_per_atom": 0, "cohesive_energy_eV_per_atom": 4.41, "band_gap_eV": 6.1, "gap_is_direct": true, "least_direct_gap_eV": 6.1, "density_g_per_cm3": 1.12, "volume_Å3_per_atom": 8.89, "magnetic_order": "none", "dimensions_of_bonding": 3, "is_polar": false, "nearest_neighbours_Å": {"B–H": 1.19, "Li–H": 2.01}, "neighbours": {"Li": "6 H at 2.01 to 2.32 Å", "B1, B2, B3, B4, B5 and B6": "1 H at 1.19 to 1.20 Å and 5 B at 1.77 to 1.78 Å", "H1 and H2": "1 B at 1.19 to 1.20 Å and 1 Li at 2.14 to 2.32 Å", "H3, H4, H5 and H6": "1 B at 1.20 Å and 1 Li at 2.01 to 2.06 Å"}, "shortest_distances_of_other_pairs_Å": {"Li–B": 2.42}, "lowest_mixture_of_other_formulas": [{"formula": "Li2B10H10", "space_group": "P6_422", "share_of_atoms": 0.846, "formation_energy_eV_per_atom": -0.289, "structure_is_from": "the Materials Project"}, {"formula": "B14H16", "space_group": "C2/c", "share_of_atoms": 0.144, "formation_energy_eV_per_atom": -0.108, "structure_is_by_analogy": true}, {"formula": "B", "share_of_atoms": 0.01}], "energy_above_that_mixture_meV_per_atom": -90}, "measured": ["Measured on Li2B12H12 (cubic, Pa-3): density 1.178 g/cm³ (X-ray density, powder X-ray diffraction).", "Measured on LiB6H6 (Pa-3): volume 8.45 Å³/atom (293 K, diffraction)."], "notes_on_the_results": {"notes": ["DFT reaches this structure both by itself and after a learned potential has taken the relaxation's first steps. No distortion of lower symmetry was looked for, except any that an order of spins or orbitals brings, so the crystal may be unstable against one.", "The crystal's relaxation moved far from the starting structure.", "Another structure of this formula, in space group Pa-3, lies 1 meV per atom below the crystal, which counts as a tie, and its volume is about 8% smaller.", "No moments survive from a start with parallel spins.", "The band gap is direct, at Γ."]}, "run_times": {"relaxation_and_ground_state": ["The learned potential PET-MAD, first guess at the structure, which DFT may not use (52 atoms): 25 s on 4 vCPUs (AMD EPYC).", "r²SCAN single point, 3 runs (52 atoms): from 9 s to 10 s (both of those: 24 k-points, spin-polarised) on 16 vCPUs (AMD EPYC), summing to 28 s.", "r²SCAN relaxation, 2 runs (52 atoms): 11 s (24 k-points, 7 steps) and 12 s (12 k-points, 8 steps) on 16 vCPUs (AMD EPYC).", "r²SCAN single point with band energies, 2 runs (52 atoms, 24 k-points): 6 s (bands at 5 k-points) and 12 s (bands at 64 k-points) on 16 vCPUs (AMD EPYC).", "Together these used 20 vCPU-minutes."]}}